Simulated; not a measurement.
{"formula": "Ag5SbS4", "space_group": "Cmc2_1", "property": "point defect", "of": {"defect": "Sb on Ag's site", "site": ["Ag", "4a", 0, 0.1426, 0]}, "method": {"name": "r²SCAN supercell at one k-point, searched from several starting structures in PBEsol, corrected for its size, and set against HSE06's band edges", "program": "VASP 6.6.1, with our DFT code for the band edges and the permittivity, and pydefect 0.10.1 for the correction"}, "notes": ["The band edges are HSE06's, by our DFT code, 1.6 eV apart. Aligned by the mean electrostatic potential, HSE06's valence-band top lies 0.45 eV below r²SCAN's, and its conduction-band bottom 0.11 eV above r²SCAN's, whose gap is 1.00 eV with the supercell's settings. These values leave out spin–orbit coupling, which narrows the ground state's gap by 0.03 eV. Unless it is said below, a deep level stays put while those edges move, so its depth changes by that edge's shift.", "Only the nearest neighbours are listed, so longer bonds may be left out.", "The remaining notes are on the crystal's structure and ground state.", "r²SCAN puts Cu's and Ag's filled d levels too high, so such a compound's gap is typically 0.6 to 1.1 eV too narrow, and can close."], "caution": "Some of these results are doubtful; see the notes after them.", "structure": {"cell": {"a": 7.79, "b": 12.387, "c": 8.811}, "sites": [["Ag", "4a", 0, 0.1426, 0], ["Ag", "8b", 0.1927, 0.0592, 0.3485], ["Ag", "8b", 0.1845, 0.3776, 0.161], ["Sb", "4a", 0, 0.3267, 0.5645], ["S", "4a", 0, 0.0254, 0.6522], ["S", "4a", 0, 0.4843, 0.9713], ["S", "8b", 0.2318, 0.2659, 0.3974]], "relaxed_in": "r²SCAN", "starting_structure": "a measured one from the Crystallography Open Database"}, "values": {"stable_charges": null, "transition_levels": null, "formation_energy_with_fermi_level_at_valence_band_top_eV": null, "formation_energy_with_fermi_level_in_mid_gap_eV": null}, "ground_state": {"method": "r²SCAN", "program": "our DFT code", "energy_above_hull_meV_per_atom": 8, "magnetic_order": "none"}, "notes_on_the_results": {"notes": ["Charges from +4 to −2 were calculated, in a supercell of 60 atoms whose images lie 11.5 Å apart. There, at one mean-value k-point, away from Γ, VASP relaxed 27 defect structures with PBEsol, and then, with r²SCAN, the best at each charge that the defect held. A relaxation stops, often at its first step in the second functional, once it is predicted to gain under 4 meV more in the first or 8 meV in the second, and that gain is counted. One that runs out of steps may have up to 50 meV left. The size correction (after Kumagai and Oba) uses a static permittivity taken as 15.2 to 19.0 by axis. In our DFT code's perturbation theory with r²SCAN a polar vibration is too near zero in frequency to fix the permittivity, and that vibration is taken as real and very soft. Of three sites it is on the one that is lowest at a charge of +4, by 0.06 and 0.25 eV in PBEsol. Its other charges were started only there, and on another site its levels may differ.", "The defect's levels aren't settled, since at a charge of −1 and −2 the whole cell rearranged. Started from the same rearrangement, the perfect supercell gains nothing that matters in PBEsol, so the rearrangement is the defect's own, and reaches too far for this cell.", "The study goes on without counting those runs of the defect, so none of the numbers below is settled. That leaves no calculated state at a charge of −1 and −2, though one there may be stable. It may lie far lower, so any formation energy below may be far too high, and any charge beyond those that were calculated is a guess. As the Fermi level rises through the gap, the defect's charge goes from +2 to +1, then 0. (+2/+1) lies 0.93 eV above the valence-band top and 0.63 eV below the conduction-band bottom. (+1/0) lies 1.13 eV above the valence-band top and 0.43 eV below the conduction-band bottom.", "At a charge of +2, it has 3 S at 2.50 to 2.60 Å and 2 Ag at 3.04 Å, where Ag had 3 S at 2.48 to 2.54 Å, and lies 1.0 Å off the site. At a charge of +1, with one unpaired electron and 40% of the atoms' spin on one Sb and one Ag, it has 2 S at 2.51 to 2.58 Å and 1 Ag at 2.82 Å, where Ag had 3 S at 2.48 to 2.54 Å (of which 1 S is now 3.18 Å away), and lies 1.1 Å off the site, and 3 Ag atoms have moved 0.7 to 0.8 Å off their sites. At a charge of 0, it has 3 S at 2.58 to 2.78 Å and 2 Ag at 2.91 to 2.95 Å, where Ag had 3 S at 2.48 to 2.54 Å, and lies 0.7 Å off the site.", "Formation energy, not settled: 1.47 eV with the Fermi level in mid-gap (−0.09 eV at the valence-band top and 1.97 eV at the conduction-band bottom), under the conditions of growth that favour the defect most, with chemical potentials, counted from the elements at 0 K, of −0.40 eV for Sb and 0.00 eV for Ag, in equilibrium with elemental Ag, solid Ag₂S from the Materials Project and solid Ag₃SbS₃ from the Materials Project. Under the conditions that favour it least, it costs 0.34 eV more. Where the energy is below zero, the defect would form until it had moved the Fermi level. These energies put the crystal 8 meV per atom above its competing phases of other formulas, which is within the functional's error, so it is taken as level with them, which narrows the chemical potentials' range or fixes them.", "At a charge of +1 the defect can capture a hole from the valence-band top, which frees 0.93 eV. Its luminescence isn't settled, since its levels aren't, so these numbers are only for information. The atoms then move, by 20.0 amu^½ Å in mass-weighted distance, and give 0.66 eV to phonons, so the emission peaks at 0.27 eV. Of that relaxation, 0.05 eV is the correction for the cell's size, mostly for the ions' polarisation beyond it. The motion and its forces are only those within the cell. By the forces that set off that motion, the phonons' mean energy is 12 meV, and so the Huang–Rhys factor is 53. That makes the band 0.21 eV wide at half its height in the cold, and 0.44 eV at 300 K. The two states' parabolas cross 0.03 eV up, which is the classical barrier to capture without light. Any error in HSE06's gap passes into these energies.", "At a charge of 0, −1 and −2 at least one starting structure didn't settle, or rearranged the whole cell, and is left out.", "These further numbers aren't settled. States at a charge of −1 and −2 aren't counted, since the whole cell rearranged. If they are counted, then by r²SCAN's own states, at +2, +1, 0, −1 and −2, (+1/−2) lies 0.48 eV below the conduction-band bottom, and the uncounted state at a charge of −1 misses being stable by 1.00 eV. A carrier in a wide orbital is counted from its band edge there, and moves with it from r²SCAN to HSE06. The energy of so spread an electron depends on the cell. At its one k-point, the perfect crystal's lowest empty level lies 0.65 eV above the conduction-band bottom."], "on_the_method": {"known_error": "This sort of defect wasn't checked systematically, but donors' levels deeper than 0.1 eV were 0.4 eV from measured ones on average, and anion vacancies' 0.6 eV; formation energies were 0.5 eV off for Schottky and Frenkel pairs, nearly all in halides, and a like calculation of neutral oxygen vacancies was 0.8 eV off."}}, "run_times": {"this_property": ["Our DFT code, r²SCAN single point (20 atoms, 36 k-points): 21 s on 4 vCPUs (AMD EPYC).", "Our DFT code, HSE06 single point with band energies (20 atoms, 45 k-points, bands at 1 k-point): 5.5 min on 16 vCPUs (AMD EPYC).", "Our DFT code, r²SCAN single point with band energies (20 atoms, 48 k-points, bands at 4 k-points): 32 s on 4 vCPUs (AMD EPYC).", "Our DFT code, r²SCAN DFPT Γ-point phonons, permittivity and Born charges with their ground state (20 atoms, 60 k-points, further k-points of its own for the field's response): 5.0 min on 16 vCPUs (AMD EPYC).", "Our DFT code, r²SCAN DFPT Γ-point phonons with their ground state (20 atoms, 240 k-points): 7.7 min on 16 vCPUs (AMD EPYC).", "pydefect, finite-size charge corrections, 31 runs: 2 to 3 s each on 4 vCPUs, summing to 68 s.", "Its runs, timed or not, include those on the perfect crystal, and any on an element, but not those behind its hull of competing phases."]}}